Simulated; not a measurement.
{"formula": "Ba2Cu5Zn12", "space_group": "R-3m", "property": "relaxed structure and formation energy", "method": {"name": "r²SCAN", "program": "dft", "known_error": "On alloys and other crystals with few anions or none in our tests, it missed measured formation enthalpies by 0.05 eV per atom and volumes by 1.5% on average. Its competing phases and elements may have used any of our builds. Put on one zero, their energies agreed within 0.13 meV per atom in nine of ten, but about one magnetic run in fifty ended in another state."}, "notes": ["A learned potential took the relaxation's first steps, and DFT finished it. No distortion of lower symmetry was looked for, except any that an order of spins or orbitals brings, so the crystal may be unstable against one.", "The hull is built from a list of measured and predicted phases of these elements, in the same method. Most of those were relaxed by a learned potential and then loosely by DFT, which in a few left the potential's cell as it was.", "In our tests the cohesive energies of 22 transition metals missed by 0.4 eV per atom on average, and a compound carries its elements' errors in proportion.", "The states at the Fermi level are averaged over about 0.1 eV.", "A label such as Cu1 counts that element's sites, in the structure's order.", "The formation energy is relative to bcc Ba, fcc Cu and hcp Zn.", "Our list of phases has no other structure of this formula, so none was compared."], "structure": {"cell": {"a": 9.201, "c": 12.818}, "sites": [["Ba", "6c", 0, 0, 0.3638], ["Cu", "6c", 0, 0, 0.0999], ["Cu", "9d", 0.5, 0, 0.5], ["Zn", "18f", 0.2785, 0, 0], ["Zn", "18h", 0.1458, 0.8542, 0.1846]], "relaxed_in": "r²SCAN", "before_relaxation": {"source": "a calculated one from the Alexandria database", "space_group": "R-3m", "cell": {"a": 9.315, "c": 13.097}, "sites": [["Ba", "6c", 0, 0, 0.359], ["Cu", "6c", 0, 0, 0.0999], ["Cu", "9d", 0.5, 0, 0.5], ["Zn", "18f", 0.2795, 0, 0], ["Zn", "18h", 0.1485, 0.8515, 0.1837]]}}, "values": {"formation_energy_eV_per_atom": -0.131, "energy_above_hull_meV_per_atom": 64, "cohesive_energy_eV_per_atom": 2.3, "band_gap_eV": 0.0, "states_at_fermi_level_per_eV_per_atom": 0.31, "unenhanced_sommerfeld_coefficient_mJ_per_K2_per_mol_of_atoms": 0.72, "density_g_per_cm3": 7.3, "volume_Å3_per_atom": 16.49, "magnetic_order": "none", "dimensions_of_bonding": 3, "is_polar": false, "nearest_neighbours_Å": {"Cu–Zn": 2.52, "Cu–Cu": 2.56, "Ba–Zn": 3.27}, "neighbours": {"Ba": "15 Zn at 3.27 to 3.58 Å, 1 Cu at 3.38 Å and 1 Ba at 3.49 Å", "Cu1": "4 Cu (1 at 2.56 and 3 at 2.79 Å), 9 Zn (3 at 2.56 and 6 at 2.87 Å) and 1 Ba at 3.38 Å", "Cu2": "8 Zn (4 at 2.52 and 4 at 2.53 Å) and 2 Cu at 2.79 Å", "Zn1": "4 Cu (2 at 2.53 and 2 at 2.87 Å), 6 Zn (2 at 2.56, 2 at 2.69 and 2 at 2.81 Å) and 2 Ba at 3.37 Å", "Zn2": "3 Cu (2 at 2.52 and 1 at 2.56 Å), 6 Zn (2 at 2.69, 2 at 2.81 and 2 at 3.02 Å) and 3 Ba (1 at 3.27, 1 at 3.35 and 1 at 3.58 Å)"}, "lowest_mixture_of_other_formulas": [{"formula": "BaCu4Zn9", "space_group": "I4/mcm", "share_of_atoms": 0.645, "formation_energy_eV_per_atom": -0.185, "structure_is_from": "Alexandria"}, {"formula": "BaCu2Zn3", "space_group": "Cmcm", "share_of_atoms": 0.237, "formation_energy_eV_per_atom": -0.19, "structure_is_from": "Alexandria"}, {"formula": "BaZn5", "space_group": "Cmcm", "share_of_atoms": 0.118, "formation_energy_eV_per_atom": -0.26, "structure_is_from": "the Materials Project"}], "energy_above_that_mixture_meV_per_atom": 64}, "notes_on_the_results": {"notes": ["No lower state came from starting with parallel spins."]}, "run_times": {"relaxation_and_ground_state": ["The learned potential PET-MAD, first guess at the structure, which DFT may not use (19 atoms): 13 s on 4 vCPUs (AMD EPYC).", "r²SCAN single point, 2 runs (19 atoms): 22 s (108 k-points, light settings) and 32 s (32 k-points, spin-polarised) on 4 vCPUs (Intel Xeon).", "r²SCAN single point, 3 runs (19 atoms): from 12 s to 19 s (both of those: 108 k-points, spin-polarised, light settings) on 16 vCPUs (Intel Xeon), summing to 49 s.", "r²SCAN relaxation (19 atoms, 112 k-points, 6 steps): 10 s on 16 vCPUs (Intel Xeon).", "r²SCAN single point with band energies (19 atoms, 175 k-points, bands at 100 k-points): 29 s on 16 vCPUs (Intel Xeon).", "Together these used 28 vCPU-minutes."]}}